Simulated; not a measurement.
{"material": "In(101) on ZnF₂(110) (rutile structure)", "family": "metal films on oxides and halides", "design": {"metal": "In(101)", "substrate": "ZnF2(110)"}, "interface": "In(101) on ZnF₂(110) (rutile structure)", "metal_structure": "body-centred tetragonal", "model": "A clean film on a clean face, at 0 K. It is strained to a common cell with at least six of its atoms to a layer, and never to a smaller one or a multiple of that, even where the two lattices match, so it usually meets the face at many different sites. The work of adhesion is the work to part them, or twice the metal's surface energy if that is less. The contact angle follows from it by the Young–Dupré equation.", "method": "r²SCAN+rVV10 with PAW at 450 eV, in the DFT code. The learned potential PET-MAD searched for the face's reconstruction and the film's placing, and DFT relaxed the lowest that it found, with the ceramic's lower half held and the film's outer layers rigid. There is no dipole correction. Each material's crystal and surface energy, and an insulator's band edges, were calculated once beforehand, and aren't among this design's timed runs.", "check_against_measurements": {"summary": "The work of adhesion was compared with published wetting, mostly read at second hand (Harding 1970, Ogino 1973, Li 1992, Gladkikh 2015, and others). Nearly all is of liquid drops, whose works were divided by 0.78, the median ratio of the liquids' measured tensions to the calculated surface energies. On 46 pairs, changes were 0.73 J/m² off, against 0.84 for predicting none, but changes of substrate alone were no better than predicting none, and Fe, Co and Ni on silica came out about 1 J/m² too low. So the least change is supported only for a change of metal. A single contact angle, fitted to all pairs, does better, at 0.60. Pairs that reacted in the laboratory were left out, though some are allowed here, such as Ti on MgO. The angle was not scored, and the height and the barrier are unchecked. Three pairs that were found later, on Y₂O₃ and BaTiO₃, were missed by 0.4 to 0.6 J/m², and leave those figures nearly as they are. Only 16 of the listed crystals were compared, so the rest are unchecked, as are films of Sb, Bi and compounds.", "properties": {"work of adhesion": {"bar": "missed, with an error in a change of 0.73 J/m² where at most 0.45 was allowed, and 73% of signs right where 80% were needed", "least_change_taken_as_resolved": "0.8 J/m²"}}, "failed": {"a work of adhesion's change between two substrates": "an error in a change of 0.68 J/m², against a bar of 0.45 and 0.60 for predicting no change"}}, "warnings": ["A barrier below about 1 eV may be no barrier at all, since r²SCAN's Fermi level stops near its own conduction edge, which lies up to 0.8 eV below HSE06's."], "work_of_adhesion_J_per_m2": 0.51, "work_to_part_J_per_m2": 0.51, "work_to_part_before_sides_relax_J_per_m2": 0.68, "work_to_part_by_PET_MAD_J_per_m2": 0.43, "given_back_as_sides_relax_J_per_m2": {"film": 0.05, "ceramic": 0.12}, "contact_angle_degrees": 91, "metal_surface_energy_J_per_m2": 0.52, "ceramic_surface_energy_mean_of_both_faces_J_per_m2": 0.74, "first_layer_above_highest_ceramic_atom_angstrom": 2.2, "first_layer_to_nearest_ceramic_atom": {"In–F": {"least_angstrom": 2.45, "mean_angstrom": 2.94, "film_atoms": 11, "film_atoms_near_the_least": 5, "near_means_within_angstrom": 0.35}, "In–Zn": {"least_angstrom": 3.16, "mean_angstrom": 3.72, "film_atoms": 11, "film_atoms_near_the_least": 3, "near_means_within_angstrom": 0.35}}, "in_the_top_angstrom_of_a_cell_of_the_bare_face": "1 F", "area_angstrom2": 103.3, "film_principal_strains": [0.0313, -0.0417], "angle_as_laid_between_film_shortest_in_plane_bond_and_face_shortest_repeat_degrees": 50.5, "k_mesh": [3, 2, 1], "electron_barrier_with_HSE06_edges_eV": 0.81, "ceramic_HSE06_gap_on_its_mesh_eV": 6.19, "barrier_range_over_the_middle_atoms_eV": 1.02, "barrier_definition": "The bulk's HSE06 conduction edge, lined up on the electrostatic potential at the slab's middle atoms, less the slab's r²SCAN+rVV10 Fermi level. The range is the span of those atoms' line-ups. That span is between single sites of a thin, relaxed slab, and isn't the mean's error. In 173 test designs the innermost atoms alone moved the mean by at most about 0.25 eV.", "bulk_HSE06_and_r2SCAN_edges_seconds_on_16_CPUs": 20, "crystals": ["ZnF₂ is indexed in P42/mnm, with a = 4.683 Å, c = 3.118 Å, as DFT relaxed it. It started from the Crystallography Open Database's entry 2103615, which PET-MAD relaxed first."], "structure_relaxed_by_PET_MAD": {"cell_angstrom": [[-6.623, -6.237, 0.0], [6.623, -9.355, 0.0], [0.0, 0.0, 30.916]], "elements": ["F", "F", "F", "F", "F", "F", "F", "F", "F", "F", "F", "F", "F", "F", "F", "Zn", "Zn", "Zn", "Zn", "Zn", "Zn", "Zn", "Zn", "Zn", "Zn", "F", "F", "F", "F", "F", "F", "F", "F", "F", "F", "F", "F", "F", "F", "F", "F", "F", "F", "F", "F", "Zn", "Zn", "Zn", "Zn", "Zn", "Zn", "Zn", "Zn", "Zn", "Zn", "F", "F", "F", "F", "F", "F", "F", "F", "F", "F", "F", "F", "F", "F", "F", "F", "F", "F", "F", "F", "Zn", "Zn", "Zn", "Zn", "Zn", "Zn", "Zn", "Zn", "Zn", "Zn", "F", "F", "F", "F", "F", "In", "In", "In", "In", "In", "In", "In", "In", "In", "In", "In", "In", "In", "In", "In", "In", "In", "In", "In", "In", "In", "In", "In", "In", "In", "In", "In", "In", "In", "In", "In", "In", "In", "In", "In", "In", "In", "In", "In", "In", "In", "In", "In", "In"], "positions_angstrom": [[3.311, -6.24, 5.5], [-3.312, -9.358, 5.5], [-3.312, -6.24, 5.5], [-3.312, -3.122, 5.5], [3.311, -9.358, 5.5], [1.227, -4.679, 6.632], [-5.395, -7.797, 6.632], [1.227, -14.034, 6.632], [1.227, -10.916, 6.632], [1.227, -7.797, 6.632], [-1.228, -10.916, 6.632], [-1.228, -7.797, 6.632], [-1.228, -4.679, 6.632], [-1.228, -1.56, 6.632], [5.394, -7.797, 6.632], [-0.001, -12.475, 6.827], [-0.001, -9.356, 6.827], [-0.001, -6.238, 6.827], [-0.001, -3.12, 6.827], [-0.001, -0.001, 6.827], [3.311, -4.68, 6.641], [-3.312, -7.799, 6.641], [-3.312, -4.68, 6.641], [3.311, -10.917, 6.641], [3.311, -7.799, 6.641], [3.312, -6.238, 8.071], [-3.311, -9.356, 8.071], [-3.311, -6.238, 8.071], [-3.311, -3.12, 8.071], [3.312, -9.356, 8.071], [-0.0, -12.474, 8.789], [-0.0, -9.355, 8.789], [-0.0, -6.237, 8.789], [-0.0, -3.119, 8.789], [6.622, -9.355, 8.789], [-2.005, -10.914, 10.085], [-2.005, -7.796, 10.085], [-2.005, -4.678, 10.085], [4.617, -10.914, 10.085], [4.617, -7.796, 10.085], [2.005, -4.678, 10.085], [-4.617, -7.796, 10.085], [-4.617, -4.678, 10.085], [2.005, -10.914, 10.085], [2.005, -7.796, 10.085], [3.311, -6.237, 10.085], [-3.311, -9.355, 10.085], [-3.311, -6.237, 10.085], [-3.311, -3.118, 10.085], [3.311, -9.355, 10.085], [-0.0, -10.914, 10.085], [-0.0, -7.796, 10.085], [-0.0, -4.678, 10.085], [-0.0, -1.559, 10.085], [-0.0, -14.033, 10.085], [-0.001, -12.472, 11.445], [-0.002, -9.361, 11.444], [-0.0, -6.242, 11.441], [-0.0, -3.12, 11.437], [-0.001, 0.002, 11.441], [3.329, -6.243, 12.163], [-3.294, -9.366, 12.171], [-3.302, -6.235, 12.166], [3.317, -12.463, 12.171], [3.316, -9.353, 12.162], [1.252, -4.683, 13.621], [-5.355, -7.796, 13.612], [1.274, -14.03, 13.622], [1.265, -10.919, 13.646], [1.249, -7.812, 13.637], [-1.237, -10.919, 13.665], [-1.247, -7.806, 13.63], [-1.238, -4.686, 13.622], [-1.222, -1.561, 13.632], [5.402, -7.788, 13.654], [0.02, -12.472, 13.388], [0.008, -9.365, 13.386], [0.01, -6.248, 13.386], [0.014, -3.121, 13.381], [6.642, -9.351, 13.386], [3.318, -4.692, 13.482], [-3.301, -7.799, 13.47], [-3.291, -4.67, 13.473], [3.335, -10.902, 13.487], [3.327, -7.8, 13.48], [3.261, -6.25, 14.754], [-3.339, -9.363, 14.761], [-3.296, -6.237, 14.758], [3.366, -12.468, 14.763], [3.378, -9.348, 14.756], [2.249, -22.267, 17.093], [1.424, -25.9, 17.306], [-0.191, -20.307, 17.207], [-0.714, -23.653, 17.235], [-1.449, -27.223, 17.347], [4.374, -24.571, 17.157], [-2.815, -18.564, 17.16], [-3.254, -21.814, 17.168], [-3.74, -25.087, 17.136], [0.773, -29.393, 17.307], [0.28, -17.075, 17.237], [2.603, -24.671, 20.018], [1.98, -28.1, 20.027], [0.206, -22.663, 20.034], [-0.408, -26.051, 20.08], [-1.042, -29.491, 20.03], [-1.641, -17.313, 20.019], [-2.235, -20.713, 20.042], [-2.831, -24.104, 20.044], [3.185, -21.279, 20.035], [-5.257, -22.15, 20.019], [0.785, -19.29, 20.015], [3.681, -23.305, 22.717], [3.079, -26.707, 22.717], [1.273, -21.32, 22.717], [0.671, -24.722, 22.717], [0.069, -28.124, 22.717], [-0.533, -15.934, 22.717], [-1.135, -19.336, 22.717], [-1.737, -22.738, 22.717], [-2.339, -26.14, 22.717], [-4.146, -20.753, 22.717], [-4.748, -24.155, 22.717], [1.758, -23.272, 25.416], [1.156, -26.674, 25.416], [-0.65, -21.287, 25.416], [-1.252, -24.689, 25.416], [-1.854, -28.091, 25.416], [4.166, -25.256, 25.416], [-3.058, -19.303, 25.416], [-3.66, -22.705, 25.416], [2.36, -19.87, 25.416], [0.554, -30.076, 25.416], [-0.048, -17.886, 25.416]]}, "structure_relaxed_by_DFT": {"cell_angstrom": [[-6.623, -6.237, 0.0], [6.623, -9.355, 0.0], [0.0, 0.0, 30.916]], "elements": ["F", "F", "F", "F", "F", "F", "F", "F", "F", "F", "F", "F", "F", "F", "F", "Zn", "Zn", "Zn", "Zn", "Zn", "Zn", "Zn", "Zn", "Zn", "Zn", "F", "F", "F", "F", "F", "F", "F", "F", "F", "F", "F", "F", "F", "F", "F", "F", "F", "F", "F", "F", "Zn", "Zn", "Zn", "Zn", "Zn", "Zn", "Zn", "Zn", "Zn", "Zn", "F", "F", "F", "F", "F", "F", "F", "F", "F", "F", "F", "F", "F", "F", "F", "F", "F", "F", "F", "F", "Zn", "Zn", "Zn", "Zn", "Zn", "Zn", "Zn", "Zn", "Zn", "Zn", "F", "F", "F", "F", "F", "In", "In", "In", "In", "In", "In", "In", "In", "In", "In", "In", "In", "In", "In", "In", "In", "In", "In", "In", "In", "In", "In", "In", "In", "In", "In", "In", "In", "In", "In", "In", "In", "In", "In", "In", "In", "In", "In", "In", "In", "In", "In", "In", "In"], "positions_angstrom": [[3.311, -6.24, 5.5], [-3.312, -9.358, 5.5], [-3.312, -6.24, 5.5], [-3.312, -3.122, 5.5], [3.311, -9.358, 5.5], [1.227, -4.679, 6.632], [-5.395, -7.797, 6.632], [1.227, -14.034, 6.632], [1.227, -10.916, 6.632], [1.227, -7.797, 6.632], [-1.228, -10.916, 6.632], [-1.228, -7.797, 6.632], [-1.228, -4.679, 6.632], [-1.228, -1.56, 6.632], [5.394, -7.797, 6.632], [-0.001, -12.475, 6.827], [-0.001, -9.356, 6.827], [-0.001, -6.238, 6.827], [-0.001, -3.12, 6.827], [-0.001, -0.001, 6.827], [3.311, -4.68, 6.641], [-3.312, -7.799, 6.641], [-3.312, -4.68, 6.641], [3.311, -10.917, 6.641], [3.311, -7.799, 6.641], [3.312, -6.238, 8.071], [-3.311, -9.356, 8.071], [-3.311, -6.238, 8.071], [-3.311, -3.12, 8.071], [3.312, -9.356, 8.071], [-0.0, -12.474, 8.789], [-0.0, -9.355, 8.789], [-0.0, -6.237, 8.789], [-0.0, -3.119, 8.789], [6.622, -9.355, 8.789], [-2.005, -10.914, 10.085], [-2.005, -7.796, 10.085], [-2.005, -4.678, 10.085], [4.617, -10.914, 10.085], [4.617, -7.796, 10.085], [2.005, -4.678, 10.085], [-4.617, -7.796, 10.085], [-4.617, -4.678, 10.085], [2.005, -10.914, 10.085], [2.005, -7.796, 10.085], [3.311, -6.237, 10.085], [-3.311, -9.355, 10.085], [-3.311, -6.237, 10.085], [-3.311, -3.118, 10.085], [3.311, -9.355, 10.085], [0.0, -10.914, 10.085], [0.0, -7.796, 10.085], [0.0, -4.678, 10.085], [0.0, -1.559, 10.085], [0.0, -14.033, 10.085], [-0.006, -12.469, 11.398], [0.002, -9.37, 11.417], [0.009, -6.244, 11.406], [-0.002, -3.106, 11.396], [-0.011, 0.017, 11.394], [3.346, -6.246, 12.078], [-3.288, -9.37, 12.074], [-3.347, -6.23, 12.069], [3.252, -12.452, 12.079], [3.288, -9.35, 12.086], [1.274, -4.655, 13.384], [-5.354, -7.766, 13.399], [1.259, -14.012, 13.466], [1.254, -10.913, 13.536], [1.26, -7.798, 13.475], [-1.278, -10.924, 13.528], [-1.305, -7.781, 13.401], [-1.311, -4.649, 13.341], [-1.293, -1.53, 13.414], [5.35, -7.78, 13.506], [-0.01, -12.463, 13.398], [-0.025, -9.34, 13.449], [-0.015, -6.214, 13.457], [-0.012, -3.101, 13.439], [6.612, -9.342, 13.409], [3.298, -4.692, 13.417], [-3.33, -7.802, 13.392], [-3.326, -4.676, 13.4], [3.298, -10.912, 13.426], [3.297, -7.798, 13.422], [3.26, -6.247, 14.652], [-3.357, -9.358, 14.64], [-3.334, -6.243, 14.636], [3.328, -12.484, 14.654], [3.349, -9.357, 14.663], [2.201, -22.543, 16.996], [1.355, -26.334, 16.986], [-0.241, -20.701, 16.411], [-0.689, -23.98, 16.568], [-1.533, -27.536, 17.047], [4.246, -24.866, 16.998], [-2.838, -18.948, 17.061], [-3.237, -22.166, 17.056], [-3.817, -25.381, 17.026], [0.63, -29.865, 16.784], [0.08, -17.52, 16.564], [2.615, -24.571, 19.747], [1.985, -28.007, 19.714], [0.105, -22.601, 19.462], [-0.387, -25.851, 19.613], [-0.94, -29.311, 19.66], [-1.588, -17.209, 19.674], [-2.267, -20.681, 19.781], [-2.888, -24.065, 19.762], [3.169, -21.2, 19.788], [-5.325, -22.132, 19.552], [0.648, -19.332, 19.443], [3.754, -23.182, 22.325], [3.152, -26.584, 22.325], [1.346, -21.198, 22.325], [0.744, -24.6, 22.325], [0.141, -28.001, 22.325], [-0.461, -15.811, 22.325], [-1.063, -19.213, 22.325], [-1.665, -22.615, 22.325], [-2.267, -26.017, 22.325], [-4.073, -20.631, 22.325], [-4.675, -24.033, 22.325], [1.831, -23.149, 25.024], [1.228, -26.551, 25.024], [-0.578, -21.165, 25.024], [-1.18, -24.567, 25.024], [-1.782, -27.968, 25.024], [4.239, -25.134, 25.024], [-2.986, -19.18, 25.024], [-3.588, -22.582, 25.024], [2.433, -19.747, 25.024], [0.626, -29.953, 25.024], [0.024, -17.763, 25.024]]}, "run_times": ["search of a film's placings with PET-MAD (134 atoms): 66 s on 16 vCPUs (Intel Xeon).", "r²SCAN+rVV10 relaxation of a slab, 5 runs (44 to 134 atoms): 41 to 552 s each on 16 vCPUs (AMD EPYC, Intel Xeon).", "r²SCAN+rVV10 levels of a slab (134 atoms): 61 s on 16 vCPUs (AMD EPYC)."]}